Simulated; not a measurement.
{"formula": "Ta2B", "space_group": "I4/mcm", "property": "phonon spectrum", "method": {"name": "harmonic phonons by finite displacements in r²SCAN", "program": "Our DFT code for the forces and phonopy 4.13 for the interpolation, with our own scripts for the force constants and sums", "known_error": "In our tests of r²SCAN, 11 of 136 crystals with a measured structure had an imaginary mode, and in 7 crystals whose lowest mode was at 20i to 73i cm⁻¹, VASP's lay within 9 cm⁻¹ of it."}, "notes": ["The force constants are from frozen waves at 8 distinct wavevectors, on a superlattice that is at least 11 Å across.", "The electrons are smeared by 0.15 eV, which weakens any anomaly that comes from the Fermi surface.", "The zone's boundary is listed only where a wave doubles the cell.", "In a metal an imaginary mode can depend on the functional: in our test on a compound without moments, one of about 70i cm⁻¹ in r²SCAN was a real 75 in PBEsol.", "The k-points can move a metal's low modes far: in our tests a denser mesh raised one by half in one metal, and made a large imaginary one real in another.", "The dispersion's lines are in the reciprocal axes of the conventional cell, and run from Γ up to the wave that doubles the primitive cell. A point with * is interpolated, which is least sure for the lowest branches, and can make a real mode imaginary.", "A negative frequency is an imaginary one.", "Wavevectors q are in the reciprocal axes of the conventional cell.", "The values leave out spin–orbit coupling."], "caution": "Some of these results are doubtful; see the notes after them.", "values": {"has_imaginary_modes": true, "most_imaginary_frequency_cm-1": -151, "most_imaginary_at": "Γ", "highest_frequency_cm-1": 573, "optical_frequencies_at_gamma_cm-1": [-151, 158, 158, 163, 167, 187, 192, 192, 208, 274, 402, 533, 533, 571, 571], "frequencies_at_zone_boundary_cm-1": {"q = (1/2, 1/2, 0)": [-43, 120, 121, 123, 128, 150, 161, 169, 183, 193, 200, 205, 262, 418, 524, 551, 569, 573], "q = (1/2, 0, 1/2)": [106, 106, 130, 130, 147, 147, 155, 155, 174, 174, 199, 199, 366, 366, 551, 551, 552, 552], "q = (0, 0, 1)": [137, 137, 146, 146, 151, 160, 163, 165, 165, 178, 216, 218, 256, 433, 538, 538, 566, 566]}, "dispersion_cm-1": {"(ζ, 0, 0)": {"ζ = 0": [-151, 0, 0, 0, 158, 158, 163, 167, 187, 192, 192, 208, 274, 402, 533, 533, 571, 571], "ζ = 1/4*": [-130, 51, 55, 84, 156, 158, 161, 162, 191, 192, 197, 205, 272, 407, 534, 535, 571, 572], "ζ = 1/2*": [-41, 99, 100, 145, 150, 152, 156, 158, 188, 195, 201, 207, 266, 418, 535, 537, 570, 572], "ζ = 3/4*": [116, 127, 140, 140, 148, 156, 159, 169, 175, 182, 210, 215, 259, 428, 537, 538, 567, 568], "ζ = 1": [137, 137, 146, 146, 151, 160, 163, 165, 165, 178, 216, 218, 256, 433, 538, 538, 566, 566]}, "(ζ, ζ, 0)": {"ζ = 0": [-151, 0, 0, 0, 158, 158, 163, 167, 187, 192, 192, 208, 274, 402, 533, 533, 571, 571], "ζ = 1/8*": [-141, 39, 39, 59, 157, 157, 163, 164, 190, 193, 194, 207, 273, 404, 532, 536, 571, 571], "ζ = 1/4*": [-112, 73, 74, 110, 152, 154, 155, 163, 193, 193, 199, 204, 269, 410, 529, 542, 571, 572], "ζ = 3/8*": [-71, 100, 103, 139, 141, 149, 152, 162, 191, 193, 201, 204, 264, 415, 525, 548, 570, 573], "ζ = 1/2": [-43, 120, 121, 123, 128, 150, 161, 169, 183, 193, 200, 205, 262, 418, 524, 551, 569, 573]}, "(0, 0, ζ)": {"ζ = 0": [-151, 0, 0, 0, 158, 158, 163, 167, 187, 192, 192, 208, 274, 402, 533, 533, 571, 571], "ζ = 1/4*": [26, 61, 61, 86, 152, 152, 160, 160, 184, 188, 188, 209, 300, 391, 536, 536, 565, 565], "ζ = 1/2*": [99, 99, 140, 146, 146, 154, 154, 160, 172, 172, 175, 208, 358, 373, 544, 544, 557, 557], "ζ = 3/4*": [119, 119, 146, 146, 152, 157, 161, 165, 165, 165, 202, 213, 299, 421, 540, 540, 563, 563], "ζ = 1": [137, 137, 146, 146, 151, 160, 163, 165, 165, 178, 216, 218, 256, 433, 538, 538, 566, 566]}}, "density_of_states": {"bin_width_cm-1": 40, "percent_of_modes": [0, 2, 10, 27, 20, 6, 2, 2, 2, 2, 3, 0, 0, 14, 8], "percent_imaginary": 1.0}, "mean_frequency_cm-1": null, "zero_point_energy_meV_per_atom": null, "vibrational_entropy_J_per_K_mol_atoms": null, "isochoric_heat_capacity_J_per_K_mol_atoms": null}, "structure": {"cell": {"a": 5.787, "c": 4.865}, "sites": [["Ta", "8h", 0.1667, 0.6667, 0], ["B", "4a", 0, 0, 0.25]], "relaxed_in": "r²SCAN", "starting_structure": "a measured one from the Crystallography Open Database"}, "ground_state": {"method": "r²SCAN", "program": "our DFT code", "energy_above_hull_meV_per_atom": 33, "magnetic_order": "none"}, "notes_on_the_results": {"notes": ["The imaginary modes weren't calculated again with more k-points, although too few can make one where the bands are steep.", "There are imaginary modes at 2 of the 8 wavevectors that were calculated. The lowest calculated mode is 151i cm⁻¹ at Γ. It has 54% of its kinetic energy on B and 46% on Ta. B moves furthest. So the crystal, as calculated, would distort at 0 K, unless zero-point motion prevents it. Heat can make such a structure stable, which harmonic phonons can't show.", "The sums over the modes don't count as values, since they need every mode to be real. With every imaginary mode, which is 1.0% of all, taken as a real one of the same size, the sums over the zone give a mean frequency of 263 cm⁻¹, a zero-point energy of 48.9 meV per atom, and at 298 K an entropy of 26.1 and a heat capacity of 21.2 J/(K·mol of atoms). The lowest gap in the spectrum runs from 218 to 256 cm⁻¹."]}, "run_times": {"this_property": ["Our DFT code, r²SCAN single point (6 atoms, 1,536 k-points): 14 s on 4 vCPUs (AMD EPYC).", "Our DFT code, r²SCAN single point, 28 runs: from 19 s (6 atoms, 1,536 k-points) to 3.1 min (36 atoms, 256 k-points) on 16 vCPUs, summing to 38 min.", "phonopy, phonon spectrum and thermal properties from given force constants (6 atoms): 2 s on 4 vCPUs (Intel Xeon).", "phonopy, phonon density of states from given force constants (6 atoms): 2 s on 4 vCPUs (Intel Xeon).", "phonopy, phonon dispersion from given force constants (6 atoms): 2 s on 4 vCPUs (Intel Xeon).", "Together these used 10 vCPU-hours."]}}